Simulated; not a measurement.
{"formula": "AuSn", "space_group": "P6_3/mmc", "property": "pair of antisites", "of": {"defect": "Au and Sn on each other's sites", "charge": 0}, "method": {"name": "r²SCAN supercell, relaxed in a fixed cell", "program": "dft", "known_error": "It wasn't checked against measurement; in seven tests a larger cell changed it by up to 0.34 eV, and may change it by more where the two atoms aren't neighbours or leave their sites."}, "notes": ["Two nearby atoms of unlike elements, from among Au and Sn, were exchanged in a supercell of 48 atoms that repeats every 10.4 Å, and all atoms were relaxed in the fixed cell.", "The values leave out spin–orbit coupling."], "values": {"energy_to_exchange_two_nearby_atoms_eV": 1.08}, "structure": {"cell": {"a": 4.355, "c": 5.602}, "sites": [["Au", "2a", 0, 0, 0], ["Sn", "2c", "1/3", "2/3", 0.25]], "relaxed_in": "r²SCAN", "starting_structure": "a measured one from the Crystallography Open Database"}, "ground_state": {"method": "r²SCAN", "program": "dft", "energy_above_hull_meV_per_atom": 0, "magnetic_order": "none"}, "notes_on_the_results": {"notes": ["The pair is Au–Sn (2.88 Å), whose exchange takes 1.08 eV.", "The mean distance to the atoms that were nearest to each site goes from 2.86 to 2.98 Å with Sn on Au's site and from 2.88 to 2.85 Å with Au on Sn's site. The only distance that shortens by 0.4 Å or more, to under 3.6 Å, is Au–Sn, from 3.76 to 3.34 Å.", "A learned potential (PET-OMat) gave DFT its first guess, and found no other low minimum by pushing the atoms around this pair, leaving aside any in which it goes back."]}, "run_times": {"this_property": ["The learned potential PET-OMat, relaxations of a supercell with an antisite pair (48 atoms, 1 defect position): 25 s on 16 vCPUs (Intel Xeon).", "r²SCAN relaxation in a fixed cell, 2 runs (48 atoms, 3×3×3 k-mesh, 4 steps): 7.3 to 14 min each on 16 vCPUs.", "r²SCAN single point, 2 runs (4 atoms): 3 s (324 k-points) and 8 s (1,536 k-points) on 4 vCPUs (AMD EPYC).", "r²SCAN single point (48 atoms, 128 k-points): 10 min on 16 vCPUs (AMD EPYC).", "Together these used 8.4 vCPU-hours.", "Its runs, timed or not, include those on the perfect crystal."]}}